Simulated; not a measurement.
{"material": "amorphous As₁₀In₆Te₇₆Se₈", "nominal_atomic_percent": {"As": 10.0, "In": 6.0, "Se": 8.0, "Te": 76.0}, "how_its_cells_were_made": "A learned potential (a NEP) cooled 6 melts of about 100 atoms (starting temperature 1200 K) at 0.7 K/ps, under 0.3 GPa, and another, PET-MAD, annealed them. VASP, in r²SCAN+rVV10 without spin, then relaxed each glass's atoms and volume at 0 K. The melts were cooled under a load, which was chosen to bring six trial glasses near their measured densities. So fast a quench leaves more disorder than a real glass has, and the composition may really crystallise or unmix.", "cell": "Number 1 of 6. One cell's values scatter about the glass's.", "atoms_in_the_cell": {"As": 10, "In": 6, "Se": 8, "Te": 76}, "structure": {"method": "A learned potential's quench, last relaxed in r²SCAN+rVV10 by our DFT code.", "cubic_cell_side_angstrom": 15.265, "positions_angstrom": {"As": [[3.88, 6.05, 12.2], [11.64, 13.98, 8.03], [10.05, 13.83, 6.1], [9.58, 4.98, 3.4], [1.75, 13.17, 13.71], [11.94, 5.29, 7.86], [6.23, 4.75, 5.83], [11.2, 5.34, 15.08], [1.35, 7.45, 2.49], [15.17, 5.77, 5.55]], "In": [[1.83, 15.21, 10.45], [8.29, 1.46, 4.66], [4.88, 14.64, 12.5], [8.16, 7.84, 14.76], [4.04, 7.94, 5.32], [2.43, 1.81, 14.02]], "Se": [[8.49, 0.12, 6.99], [3.33, 14.63, 14.84], [7.39, 5.46, 14.02], [1.96, 8.5, 6.85], [3.93, 5.41, 5.93], [3.63, 1.53, 11.71], [12.94, 11.97, 7.68], [3.14, 12.81, 11.74]], "Te": [[5.85, 14.59, 9.5], [0.27, 11.79, 3.37], [6.17, 2.86, 7.73], [12.05, 3.84, 10.04], [11.25, 7.13, 11.48], [13.18, 4.75, 4.02], [13.29, 10.61, 12.72], [4.85, 8.49, 12.29], [1.96, 6.27, 10.41], [4.72, 6.55, 0.88], [4.12, 8.89, 2.5], [8.19, 14.41, 2.97], [12.14, 10.28, 1.9], [0.88, 10.38, 9.69], [0.68, 9.68, 12.35], [9.52, 3.85, 5.74], [14.85, 13.5, 10.43], [6.85, 4.28, 10.03], [12.56, 6.88, 2.43], [11.98, 9.63, 10.51], [15.18, 4.23, 0.53], [10.42, 12.12, 13.51], [6.45, 10.81, 3.77], [4.08, 3.26, 0.52], [5.78, 2.76, 4.14], [10.57, 1.65, 13.75], [14.95, 1.32, 14.42], [11.01, 7.89, 14.21], [7.86, 10.25, 13.33], [2.45, 11.01, 15.15], [15.07, 14.82, 1.35], [14.19, 6.61, 7.92], [10.17, 1.98, 8.92], [5.77, 14.84, 1.75], [9.61, 4.46, 13.12], [6.6, 12.19, 15.03], [12.55, 11.34, 5.23], [8.41, 11.49, 8.28], [3.24, 8.77, 9.15], [3.18, 2.74, 8.31], [3.65, 11.91, 6.71], [6.46, 9.07, 6.11], [7.16, 6.02, 3.0], [6.15, 1.6, 15.06], [7.48, 14.12, 13.28], [12.35, 14.34, 13.73], [0.83, 3.95, 11.82], [10.39, 7.57, 5.62], [13.38, 4.87, 13.59], [2.63, 7.16, 14.31], [1.29, 13.07, 5.93], [1.84, 0.6, 2.87], [10.03, 10.25, 5.38], [14.72, 10.57, 0.76], [1.84, 4.98, 2.89], [2.86, 12.18, 2.4], [10.0, 13.15, 9.91], [11.55, 2.3, 1.0], [0.8, 2.26, 4.76], [8.99, 2.89, 1.91], [14.64, 7.02, 0.5], [6.1, 11.82, 9.74], [8.42, 8.36, 2.25], [15.19, 8.19, 4.55], [0.45, 2.42, 9.47], [8.19, 1.92, 10.91], [12.83, 15.23, 11.13], [11.53, 0.16, 4.52], [10.56, 12.37, 0.99], [14.89, 0.55, 6.67], [12.43, 2.02, 6.32], [3.4, 15.21, 7.95], [10.12, 7.15, 8.4], [5.61, 13.11, 5.15], [7.02, 8.55, 10.48], [5.83, 7.04, 8.46]]}}, "density": {"method": "The volume that VASP's r²SCAN+rVV10 gave after the learned potential's quench.", "known_error": "It was about 4% under the measured density in 32 chalcogenide glasses and films.", "g_per_cm3": 5.49}, "thermal_conductivity": {"method": "Calculated by the harmonic theory of Allen and Feldman, in r²SCAN+rVV10 without spin, by our plane-wave PAW DFT code. That relaxed the cell's atoms again at its volume, to 0.003 eV/Å, and found its force constants by perturbation theory, at 300 eV and Γ. They were interpolated to 4×4×4 wavevectors. The long-ranged forces of the Born charges are left out in this cell, where the filled and empty levels at that k-point, which may be a defect's, lie within 0.5 eV, and the levels there are smeared by 0.05 eV. A mode's diffusivity sums its couplings to the others by the heat flux, and we gave that sum's delta function a Gaussian's standard deviation of 0.26 meV, which is four spacings of the lower half of the modes. The modes have Bose–Einstein statistics, and the structure is frozen at every temperature. Anharmonicity, the long free paths of sound waves, any electrons' heat and a film's interfaces are left out.", "known_error": "It usually reads low, and it failed its check on changes. For about 35 chalcogenide glasses and films at room temperature, it gave a median of about 0.75 of the measured value, and 0.6 to 1.15 for eight in ten. Most bulk selenides read about 0.7, as did Ge₂Sb₂Te₅, the best-measured film, while one laboratory's films and two Te-rich glasses mostly read high. It followed the changes among bulk Ge–Ga–Se glasses, but among like tellurides it did worse than assuming none. Other temperatures are unchecked, and many such glasses soften or crystallise below 600 K.", "cautions": ["Some of these results are doubtful; see the notes after them."], "at_300_k_w_per_m_k": 0.127, "along_x_y_and_z_at_300_k_w_per_m_k": [0.112, 0.135, 0.135], "by_temperature_w_per_m_k": {"100 K": 0.122, "150 K": 0.125, "200 K": 0.126, "250 K": 0.127, "300 K": 0.127, "400 K": 0.127, "500 K": 0.127, "600 K": 0.128}, "notes_on_the_results": {"cautions": ["In this cell, some interpolated modes away from Γ are imaginary, and are left out."]}}, "run_times": ["r²SCAN+rVV10 relaxation, perturbation theory and Allen–Feldman sums in our DFT code (100 atoms): 3,252 s on 16 vCPUs (AMD EPYC)."]}